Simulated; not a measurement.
{"formula": "KZnB3O6", "space_group": "P-1", "property": "relaxed structure and formation energy", "method": {"name": "r²SCAN", "program": "dft", "known_error": "On oxides and halides in our tests, it missed measured formation enthalpies by 0.07 eV per atom and volumes by 1% on average. Its competing phases and elements may have used any of our builds. Put on one zero, their energies agreed within 0.13 meV per atom in nine of ten, but about one magnetic run in fifty ended in another state."}, "notes": ["A learned potential took the relaxation's first steps, and DFT finished it. No distortion of lower symmetry was looked for, except any that an order of spins or orbitals brings, so the crystal may be unstable against one.", "The hull is built from a list of measured and predicted phases of these elements, in the same method. Most of those were relaxed by a learned potential and then loosely by DFT, which in a few left the potential's cell as it was.", "A label such as B1 counts that element's sites, in the structure's order.", "The formation energy is relative to bcc K, hcp Zn, α-rhombohedral B and O₂ molecules.", "Our list of phases has no other structure of this formula, so none was compared.", "The gap in r²SCAN is typically 20 to 30% too narrow, by our tests."], "values": {"formation_energy_eV_per_atom": -2.415, "energy_above_hull_meV_per_atom": 6, "cohesive_energy_eV_per_atom": 5.86, "band_gap_eV": 5.13, "gap_is_direct": false, "least_direct_gap_eV": 5.29, "density_g_per_cm3": 2.86, "volume_Å3_per_atom": 12.28, "magnetic_order": "none", "dimensions_of_bonding": 3, "is_polar": false, "nearest_neighbours_Å": {"B–O": 1.33, "Zn–O": 1.89, "K–O": 2.65}, "neighbours": {"K": "9 O at 2.65 to 3.16 Å [1 more O at 3.79 Å]", "Zn": "4 O at 1.89 to 2.04 Å [ZnO₄, with angles of 85 to 120°]", "B1 and B2": "3 O at 1.33 to 1.41 Å", "B3": "4 O (2 at 1.45, 1 at 1.49 and 1 at 1.51 Å)", "O1": "1 B at 1.35 Å, 2 Zn at 1.96 and 2.04 Å and 1 K at 2.96 Å", "O2": "2 B at 1.40 and 1.41 Å (121° apart) and 2 K at 2.85 and 2.86 Å", "O3": "1 B at 1.33 Å, 1 Zn at 1.89 Å (B–O–Zn 129°) and 2 K at 2.65 and 3.08 Å", "O4": "2 B at 1.36 and 1.45 Å (123° apart) and 1 K at 2.85 Å", "O5": "2 B at 1.49 and 1.51 Å (88° apart), 1 Zn at 1.93 Å and 1 K at 2.80 Å", "O6": "2 B at 1.38 and 1.45 Å (124° apart) and 2 K at 2.81 and 3.16 Å"}, "shortest_distances_of_other_pairs_Å": {"Zn–Zn": 2.96, "K–B": 3.13, "K–Zn": 3.5, "K–K": 3.73}, "lowest_mixture_of_other_formulas": [{"formula": "K2B4O7", "space_group": "P-1", "share_of_atoms": 0.591, "formation_energy_eV_per_atom": -2.569, "structure_is_from": "the Materials Project"}, {"formula": "Zn4B6O13", "space_group": "I-43m", "share_of_atoms": 0.348, "formation_energy_eV_per_atom": -2.308, "structure_is_from": "the Materials Project"}, {"formula": "ZnO", "space_group": "P6_3mc", "share_of_atoms": 0.061, "formation_energy_eV_per_atom": -1.636, "structure_is_from": "the Materials Project"}], "energy_above_that_mixture_meV_per_atom": 6}, "measured": ["Measured at 93 K: a = 6.714 Å, b = 6.930 Å, c = 7.063 Å, α = 63.12°, β = 72.02° and γ = 68.99° (Wu et al., Acta Crystallographica E, 2010; COD 2225930). The relaxed volume is 0.3% larger. In the measured cell, the relaxed fractional coordinates put every atom within 0.02 Å of its measured place.", "Measured: volume 12.24 Å³/atom (93 K, diffraction)."], "structure": {"cell": {"a": 6.737, "b": 6.927, "c": 7.058, "alpha": 63.16, "beta": 72.05, "gamma": 68.97}, "sites": [["K", "2i", 0.2413, 0.2049, 0.4212], ["Zn", "2i", 0.1733, 0.8522, 0.1284], ["B", "2i", 0.2033, 0.3165, 0.8331], ["B", "2i", 0.2555, 0.6805, 0.5662], ["B", "2i", 0.4039, 0.5055, 0.9057], ["O", "2i", 0.1292, 0.1389, 0.8815], ["O", "2i", 0.1761, 0.4931, 0.6342], ["O", "2i", 0.2198, 0.8513, 0.3798], ["O", "2i", 0.3032, 0.3276, 0.9675], ["O", "2i", 0.3585, 0.5832, 0.0841], ["O", "2i", 0.3617, 0.6862, 0.7013]], "relaxed_in": "r²SCAN", "before_relaxation": {"source": "a measured one from the Crystallography Open Database", "space_group": "P-1", "cell": {"a": 6.714, "b": 6.93, "c": 7.063, "alpha": 63.12, "beta": 72.02, "gamma": 68.99}, "sites": [["K", "2i", 0.2429, 0.2051, 0.4208], ["Zn", "2i", 0.1749, 0.8534, 0.1271], ["B", "2i", 0.2023, 0.3183, 0.8315], ["B", "2i", 0.2559, 0.6829, 0.565], ["B", "2i", 0.4036, 0.5067, 0.9056], ["O", "2i", 0.1298, 0.1395, 0.8789], ["O", "2i", 0.1768, 0.4944, 0.6322], ["O", "2i", 0.2213, 0.8533, 0.3794], ["O", "2i", 0.3011, 0.3284, 0.9677], ["O", "2i", 0.3584, 0.5829, 0.0849], ["O", "2i", 0.3607, 0.6888, 0.7016]]}}, "notes_on_the_results": {"notes": ["Through its 4 O, Zn shares an edge with 1 Zn, and corners with 5 B. Through its 3 O, B1 shares corners with 2 Zn and 2 B (B–O–B 121 to 123°). Through its 3 O, B2 shares corners with 1 Zn and 2 B (B–O–B 121 to 124°). Through its 4 O, B3 shares an edge with 1 B, and corners with 2 Zn and 2 B (B–O–B 123 to 124°). That count leaves out K.", "The relaxed crystal is itself among the listed phases, one from the Materials Project, and the Materials Project or the COD lists a sample in its space group.", "No moments survive from a start with parallel spins.", "The band gap is indirect, from a point near k = (0.2, 0.46, −0.15) to Γ. The least direct gap lies at Γ. Here k is in the reciprocal axes of the conventional cell."]}, "run_times": {"relaxation_and_ground_state": ["The learned potential PET-MAD, first guess at the structure, which DFT may not use (22 atoms): 20 s on 4 vCPUs (AMD EPYC).", "r²SCAN single point, 2 runs (22 atoms): 10 s (48 k-points, spin-polarised) and 13 s (150 k-points) on 16 vCPUs (AMD EPYC).", "r²SCAN relaxation (22 atoms, 48 k-points, 7 steps): 15 s on 16 vCPUs (AMD EPYC).", "r²SCAN single point with band energies, 3 runs (22 atoms, 48 k-points): from 5 s (bands at 30 k-points) to 11 s (bands at 155 k-points) on 16 vCPUs (AMD EPYC), summing to 21 s.", "Together these used 17 vCPU-minutes."]}}